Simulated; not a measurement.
{"formula": "LaY3O6", "space_group": "Ia-3", "property": "quasiparticle band gap", "method": {"name": "G₀W₀ from r²SCAN, without phonons or spin–orbit coupling, but for the values that name the coupling", "program": "dft", "known_error": "In our tests on 25 oxides such as SnO₂, CaO and LaAlO₃, G₀W₀ from r²SCAN missed 12 measured band gaps by 0.4 eV on average, either way, and lay 0.3 above 13 edges of absorption."}, "notes": ["r²SCAN puts the empty f levels of La among the d levels and mixes the two, which GW on fixed orbitals can't undo. Where those states form the conduction bottom, the gap can come out too wide. In our tests on eleven such crystals, a start from HSE06 gave from 0.7 eV less to 0.5 more than one from r²SCAN, and 0.2 less in the median, where in other wide gaps it gives 0.2 to 0.5 more.", "For the gap with spin–orbit coupling, each band edge is moved as the coupling moves it in r²SCAN.", "Excitons absorb light below this gap: by some tens of meV in a covalent semiconductor, by up to several tenths of an eV in an oxide, and by 1 to 4 eV where molecular ions or separate groups, such as NO₂⁻ or VO₄³⁻, hold them.", "The DFT code gives the quasiparticle levels, and our own scripts extrapolate them in plane waves and k-points and interpolate them onto a denser mesh of k-points.", "Coordinates of k are in the reciprocal axes of the conventional cell."], "values": {"band_gap_eV": 5.92, "gap_type": "indirect, but nearly direct", "valence_top_at": "H", "conduction_bottom_at": "Γ", "least_direct_gap_eV": 5.97, "least_direct_gap_at": "Γ", "numerical_error_eV": 0.09, "quasiparticle_weight_at_valence_top": 0.77, "quasiparticle_weight_at_conduction_bottom": 0.84, "gap_between_the_same_states_in_r²SCAN_eV": 4.55, "gap_between_the_same_states_with_bare_exchange_eV": 13.3, "band_gap_with_spin_orbit_eV": 5.86, "gap_type_with_spin_orbit": "indirect", "least_direct_gap_with_spin_orbit_eV": 5.95}, "structure": {"cell": {"a": 10.801}, "sites": [["La", "8a", 0, 0, 0], ["Y", "24d", 0.2787, 0, 0.25], ["O", "48e", 0.1046, 0.1466, 0.6312]], "relaxed_in": "r²SCAN", "starting_structure": "an ordered model of a disordered alloy, made by putting other elements into a structure from the Materials Project or the Crystallography Open Database and relaxing it with the learned potential PET-OMat"}, "ground_state": {"method": "r²SCAN", "program": "dft", "energy_above_hull_meV_per_atom": 26, "band_gap_eV": 4.53, "magnetic_order": "none"}, "notes_on_the_results": {"notes": ["Other k-points, in another valley or along a flat band, lie so near an edge in energy that whether the gap is direct is too close to tell. Taken at face value, the valence band is about as high at a point near k = (0.5, 0, 0) as at H.", "On 8 k-points, with the screening and the empty bands cut off at 100 eV, G₀W₀'s gap is an unconverged 5.33 eV. Extrapolating the mesh, from 2 and 8 points, changes that by 0.00 eV. Extrapolating the basis, by runs with harder PAW files and cutoffs of up to 260 eV on a coarser mesh, and by a remainder that is fitted to higher cutoffs in small cells, changes it by +0.58 eV. The numerical error is about ±0.09 eV, mostly from the basis."]}, "run_times": {"this_property": ["G₀W₀@r²SCAN quasiparticle energies with their ground state, 3 runs (40 atoms): from 38 s (1 k-point, 1,591 bands, 100 eV screening cutoff) to 90 s (2 k-points, 1,591 bands, 100 eV screening cutoff) on 4 vCPUs (AMD EPYC), summing to 3.6 min.", "G₀W₀@r²SCAN quasiparticle energies with their ground state, 2 runs (40 atoms): 73 s (1 k-point, 3,192 bands, 165 eV screening cutoff) and 89 s (2×2×2 k-mesh, 1,591 bands, 100 eV screening cutoff) on 16 vCPUs (AMD EPYC).", "G₀W₀@r²SCAN quasiparticle energies with their ground state (40 atoms, 1 k-point, 6,158 bands, 260 eV screening cutoff): 4.0 min on 60 vCPUs (Intel Xeon).", "r²SCAN+SOC single point with band energies (40 atoms, 3×3×3 k-mesh, with a search for the band edges over many further k-points): 40 s on 16 vCPUs (AMD EPYC).", "r²SCAN single point with band energies (40 atoms, 3×3×3 k-mesh, bands at 1 k-point): 13 s on 4 vCPUs (AMD EPYC).", "Together these used 5.2 vCPU-hours."]}}